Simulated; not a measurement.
{"material": "P-6m2 TaN(11-20) on Pbcn Mo₂C(010)", "family": "joints between two conductors", "design": {"substrate": "Mo2C", "film": "TaN P-6m2", "fit": 1}, "method": "One abrupt interface between two stoichiometric slabs in vacuum, at 0 K, with the film strained to the substrate. Indices are on the axes of each space group's standard setting. Each crystal was relaxed beforehand in r²SCAN+rVV10 in VASP. The learned potential PET-MAD ranked its faces and endings, and with D3 chose the arrangement, and but for magnetic metals and some other magnets set the film's thinning and inner displacements and each slab's far face, which DFT holds as they are. r²SCAN+rVV10 in our DFT code (PAW, 480 eV, dipole correction) relaxed up to 6 Å on each side of the interface, and the same atoms of each slab alone, for up to three pairs of endings. The values are those of the pair with the highest work of separation less the cost of its two cuts, which is the potential's less what the bare slabs gain in DFT.", "check_against_measurements": {"summary": "The works were compared with published values for 30 pairs. The 6 pairs of solid elements, whose values rest on estimated surface energies, were 0.27 J/m² off (root mean square), but the 24 of a metal on a carbide, nitride or boride, mostly measured as liquid drops and then raised by 28% (the median by which the solid metals' calculated surface energies exceed their liquids' measured surface tensions), were 1.3 J/m² too high on average, and their differences hardly beat predicting none (1.15 against 1.26 J/m²). The work functions of 41 faces, nearly all of elements, were 0.31 eV off, and 0.11 eV too low on average. Works between other compounds, and the distance, are unchecked. About a fifth of the library was added after this comparison: most of its magnets, ordered alloys and semimetals, every crystal of over 24 atoms, and those with Pr, Nd or a noble gas.", "properties": {"work of separation": {"bar": "missed, with an error in a change of 1.18 J/m², against a bar of 0.45 and 1.44 for predicting no change", "least_change_taken_as_resolved": "1.45 J/m²"}, "contact potential": {"bar": "missed, with an error in a change of 0.41 eV, against a bar of 0.30 and 0.82 for predicting no change", "least_change_taken_as_resolved": "0.45 eV"}}}, "warnings": ["Nothing tests how far the two crystals would react in time, or whether this interface could be grown. Other faces, endings or oxygen contents can give very different values."], "substrate": {"formula": "Mo2C", "space_group": "Pbcn", "lattice_lengths_A": [4.721, 6.046, 5.207], "face": "(010)", "cells_in_the_ending": 1, "outer_planes_before_relaxing": "Mo₂C, Mo₂C at 1.5 Å", "on_the_relaxed_bare_face": "each element's outermost atom lies at a depth of 0.0 Å for C and 0.2 Å for Mo", "bare_work_function_eV": 4.42}, "film": {"formula": "TaN", "space_group": "P-6m2", "lattice_lengths_A": [2.931, 2.931, 2.881], "face": "(11-20)", "cells_in_the_ending": 1, "outer_planes_before_relaxing": "TaN, TaN at 1.5 Å, TaN at 2.9 Å", "on_the_relaxed_bare_face": "each element's outermost atom lies at a depth of 0.0 Å for Ta and 0.1 Å for N", "note": "The lattice lengths are the unstrained crystal's, and the bare levels the strained film's.", "bare_work_function_eV": 4.87}, "fit": "5 cells of TaN(11-20) on 3 of Mo₂C(010), with [1-100] along [001], in 73.7 Å² and 152 atoms; the film is strained by +2.6% and −1.7% in the plane and −0.2% along its normal", "values": {"work_of_separation_J_per_m2": 4.84, "shortest_distance_across_A": 2.06, "contact_potential_eV": 0.45}, "standard_errors": {"work_of_separation_J_per_m2": 0.14, "contact_potential_eV": 0.11, "shortest_distance_across_A": 0.02}, "definitions": {"work_of_separation_J_per_m2": "The energy to part the interface into two relaxed slabs, with the film still strained.", "shortest_distance_across_A": "The shortest distance between an atom of the substrate and one of the film.", "contact_potential_eV": "The film's work function less the substrate's, on the bare faces that join.", "standard_errors": "Rough allowances for tied endings, a field in a slab, charge in r²SCAN's bands or a semimetal's gap on the k-mesh. They aren't statistical, and leave out the method's own error."}, "search": ["the learned potential PET-MAD, with D3's dispersion, relaxed 32 placings of 2 pairs of endings, and has a work of separation of 5.04 J/m² for this one", "Mo₂C ends, before relaxing and in one cell of its face, in Mo₂C, Mo₂C at 1.5 Å", "TaN ends, before relaxing and in one cell of its face, in TaN, TaN at 1.5 Å, TaN at 2.9 Å"], "other_endings": ["in the same DFT with Mo₂C ending in another arrangement of the same planes, which ranks 0.25 J/m² behind: contact potential +0.67 eV and work of separation 4.57 J/m², with a bare work function of 4.20 eV for Mo₂C and Ta–C nearest across (its joined cell's furthest atom, of Mo, moved 0.62 Å; less sure, for the start of a reaction or of mixing)", "another pair of endings ties with the first, in this ranking or in the potential's alone, so its values could have come first"], "bonding": "shortest distance across 2.06 Å (Ta–C, the film's atom first); contacts within 1.17 times their covalent radii and 0.7 Å of both atoms' shortest: Ta–C 6.8 per nm² at 2.06–2.42 Å, N–Mo 10.8 per nm² at 2.11–2.54 Å, Ta–Mo 6.8 per nm² at 2.56–2.93 Å", "structure": {"cell_A": [[0.0, 5.207, 0.0], [-14.163, 0.0, 0.0], [0.0, 0.0, 35.84]], "symbols": "Mo Mo C C Mo Mo Mo Mo C C Mo Mo Mo Mo C C Mo Mo Mo Mo C C Mo Mo Mo Mo C C Mo Mo Mo Mo C C Mo Mo Mo Mo C C Mo Mo Mo Mo C C Mo Mo Mo Mo C C Mo Mo Mo Mo C C Mo Mo Mo Mo C C Mo Mo Mo Mo C C Mo Mo Ta N Ta N Ta N Ta N Ta N Ta N Ta N Ta N Ta N Ta N Ta N Ta N Ta N Ta N Ta N Ta N Ta N Ta N Ta N Ta N Ta N Ta N Ta N Ta N Ta N Ta N Ta N Ta N Ta N Ta N Ta N Ta N Ta N Ta N Ta N Ta N Ta N Ta N Ta N Ta N", "substrate_atoms": 72, "positions_from_the_learned_potential_A": [[-8.05, 4.79, 6.93], [-6.1, 3.02, 6.93], [-7.08, 1.3, 6.71], [-9.44, 3.91, 8.24], [-8.23, 2.19, 8.31], [-5.93, 0.41, 8.3], [-5.92, 3.01, 9.76], [-8.25, 4.8, 9.76], [-9.44, 1.3, 9.79], [-7.08, 3.9, 11.3], [-5.88, 0.41, 11.3], [-8.29, 2.19, 11.3], [-8.27, 4.8, 12.79], [-5.89, 3.04, 12.82], [-7.04, 1.29, 12.79], [-9.45, 3.93, 14.31], [-8.29, 2.2, 14.23], [-5.9, 0.43, 14.39], [-5.84, 3.15, 15.92], [-8.22, 4.75, 15.84], [-9.45, 1.3, 15.84], [-7.18, 4.11, 17.48], [-5.87, 0.63, 17.49], [-7.95, 2.1, 16.98], [-3.33, 4.79, 6.93], [-1.38, 3.02, 6.93], [-2.36, 1.3, 6.71], [-4.72, 3.91, 8.24], [-3.51, 2.19, 8.31], [-1.21, 0.41, 8.3], [-1.2, 3.01, 9.76], [-3.53, 4.8, 9.76], [-4.72, 1.3, 9.79], [-2.36, 3.9, 11.3], [-1.15, 0.41, 11.3], [-3.57, 2.19, 11.3], [-3.57, 4.79, 12.8], [-1.18, 3.0, 12.76], [-2.38, 1.3, 12.78], [-4.7, 3.93, 14.34], [-3.54, 2.19, 14.33], [-1.22, 0.41, 14.3], [-1.11, 3.05, 15.76], [-3.42, 4.73, 15.86], [-4.73, 1.28, 15.86], [-2.08, 3.88, 17.37], [-1.19, 0.57, 17.35], [-3.32, 2.06, 17.11], [-12.77, 4.79, 6.93], [-10.82, 3.02, 6.93], [-11.8, 1.3, 6.71], [-14.16, 3.91, 8.24], [-12.95, 2.19, 8.31], [-10.65, 0.41, 8.3], [-10.64, 3.01, 9.76], [-12.97, 4.8, 9.76], [-0.0, 1.3, 9.79], [-11.8, 3.9, 11.3], [-10.6, 0.41, 11.3], [-13.01, 2.19, 11.3], [-13.01, 4.82, 12.74], [-10.6, 3.03, 12.8], [-11.76, 1.29, 12.76], [-0.01, 3.91, 14.22], [-12.98, 2.19, 14.2], [-10.62, 0.45, 14.35], [-10.55, 3.11, 15.91], [-12.93, 4.8, 15.66], [-0.01, 1.26, 15.75], [-11.96, 4.13, 17.26], [-10.66, 0.54, 17.45], [-12.85, 2.18, 17.02], [-0.25, 0.74, 29.13], [-1.67, 4.45, 29.08], [-0.25, 3.49, 27.81], [-1.67, 1.76, 27.8], [-0.25, 0.88, 26.3], [-1.67, 4.35, 26.28], [-0.25, 3.48, 24.85], [-1.67, 1.76, 24.85], [-0.25, 0.88, 23.37], [-1.67, 4.37, 23.39], [-0.25, 3.49, 21.9], [-1.66, 1.76, 21.94], [-0.25, 0.88, 20.37], [-1.68, 4.38, 20.52], [-0.29, 3.42, 18.89], [-1.68, 1.8, 19.06], [-3.08, 0.74, 29.13], [-4.5, 4.45, 29.08], [-3.08, 3.49, 27.81], [-4.5, 1.76, 27.8], [-3.09, 0.88, 26.3], [-4.5, 4.35, 26.28], [-3.09, 3.48, 24.85], [-4.5, 1.76, 24.85], [-3.08, 0.89, 23.38], [-4.51, 4.37, 23.4], [-3.08, 3.49, 21.97], [-4.51, 1.75, 21.95], [-3.09, 0.92, 20.46], [-4.53, 4.37, 20.52], [-3.12, 3.55, 19.17], [-4.5, 1.77, 19.04], [-5.92, 0.74, 29.13], [-7.33, 4.45, 29.08], [-5.92, 3.49, 27.81], [-7.34, 1.76, 27.8], [-5.92, 0.88, 26.3], [-7.34, 4.35, 26.28], [-5.92, 3.48, 24.85], [-7.34, 1.76, 24.85], [-5.92, 0.88, 23.39], [-7.34, 4.36, 23.39], [-5.92, 3.47, 21.94], [-7.33, 1.74, 21.93], [-5.91, 0.85, 20.43], [-7.33, 4.33, 20.46], [-5.9, 3.38, 19.0], [-7.29, 1.7, 19.02], [-8.75, 0.74, 29.13], [-10.17, 4.45, 29.08], [-8.75, 3.49, 27.81], [-10.17, 1.76, 27.8], [-8.75, 0.88, 26.3], [-10.17, 4.35, 26.28], [-8.75, 3.48, 24.85], [-10.17, 1.76, 24.85], [-8.75, 0.88, 23.38], [-10.17, 4.36, 23.4], [-8.74, 3.47, 21.94], [-10.17, 1.74, 21.96], [-8.74, 0.87, 20.42], [-10.15, 4.33, 20.54], [-8.74, 3.48, 19.02], [-10.16, 1.75, 19.16], [-11.58, 0.74, 29.13], [-13.0, 4.45, 29.08], [-11.58, 3.49, 27.81], [-13.0, 1.76, 27.8], [-11.58, 0.88, 26.3], [-13.0, 4.35, 26.28], [-11.58, 3.48, 24.85], [-13.0, 1.76, 24.85], [-11.59, 0.88, 23.38], [-13.01, 4.36, 23.38], [-11.59, 3.47, 21.96], [-13.01, 1.75, 21.93], [-11.58, 0.86, 20.45], [-13.02, 4.34, 20.4], [-11.51, 3.39, 19.11], [-12.97, 1.83, 19.11]], "relaxed_positions_A": [[-8.05, 4.79, 6.93], [-6.1, 3.02, 6.93], [-7.08, 1.3, 6.71], [-9.44, 3.91, 8.24], [-8.23, 2.19, 8.31], [-5.93, 0.41, 8.3], [-5.92, 3.01, 9.76], [-8.25, 4.8, 9.76], [-9.44, 1.3, 9.79], [-7.08, 3.9, 11.3], [-5.88, 0.41, 11.3], [-8.29, 2.19, 11.3], [-8.26, 4.8, 12.8], [-5.89, 3.04, 12.82], [-7.05, 1.29, 12.78], [-9.45, 3.92, 14.32], [-8.25, 2.18, 14.26], [-5.89, 0.42, 14.35], [-5.93, 3.06, 15.85], [-8.25, 4.77, 15.82], [-9.47, 1.28, 15.86], [-7.15, 4.08, 17.45], [-5.91, 0.6, 17.56], [-7.98, 2.08, 17.04], [-3.33, 4.79, 6.93], [-1.38, 3.02, 6.93], [-2.36, 1.3, 6.71], [-4.72, 3.91, 8.24], [-3.51, 2.19, 8.31], [-1.21, 0.41, 8.3], [-1.2, 3.01, 9.76], [-3.53, 4.8, 9.76], [-4.72, 1.3, 9.79], [-2.36, 3.9, 11.3], [-1.15, 0.41, 11.3], [-3.57, 2.19, 11.3], [-3.55, 4.78, 12.82], [-1.17, 3.0, 12.76], [-2.38, 1.3, 12.78], [-4.71, 3.9, 14.34], [-3.53, 2.16, 14.37], [-1.23, 0.41, 14.35], [-1.12, 3.05, 15.79], [-3.48, 4.69, 15.85], [-4.76, 1.26, 15.88], [-2.13, 3.85, 17.39], [-1.27, 0.55, 17.4], [-3.34, 1.98, 17.18], [-12.77, 4.79, 6.93], [-10.82, 3.02, 6.93], [-11.8, 1.3, 6.71], [-14.16, 3.91, 8.24], [-12.95, 2.19, 8.31], [-10.65, 0.41, 8.3], [-10.64, 3.01, 9.76], [-12.97, 4.8, 9.76], [-0.0, 1.3, 9.79], [-11.8, 3.9, 11.3], [-10.6, 0.41, 11.3], [-13.01, 2.19, 11.3], [-13.01, 4.81, 12.75], [-10.6, 3.03, 12.8], [-11.78, 1.3, 12.77], [-0.01, 3.92, 14.25], [-12.97, 2.2, 14.25], [-10.64, 0.43, 14.36], [-10.55, 3.05, 15.88], [-12.92, 4.82, 15.67], [-0.02, 1.26, 15.82], [-11.91, 4.12, 17.26], [-10.55, 0.45, 17.54], [-12.9, 2.24, 17.08], [-0.3, 0.74, 29.17], [-1.71, 4.45, 29.13], [-0.3, 3.5, 27.85], [-1.72, 1.76, 27.84], [-0.3, 0.88, 26.34], [-1.72, 4.35, 26.32], [-0.3, 3.48, 24.89], [-1.72, 1.77, 24.89], [-0.3, 0.89, 23.41], [-1.71, 4.37, 23.44], [-0.3, 3.49, 21.95], [-1.71, 1.76, 21.96], [-0.3, 0.88, 20.43], [-1.73, 4.39, 20.56], [-0.36, 3.4, 18.98], [-1.72, 1.82, 19.14], [-3.13, 0.74, 29.17], [-4.54, 4.45, 29.13], [-3.13, 3.5, 27.85], [-4.55, 1.76, 27.84], [-3.13, 0.88, 26.34], [-4.55, 4.35, 26.32], [-3.13, 3.48, 24.89], [-4.55, 1.77, 24.89], [-3.13, 0.89, 23.43], [-4.55, 4.37, 23.44], [-3.13, 3.5, 22.0], [-4.55, 1.75, 21.96], [-3.13, 0.93, 20.49], [-4.57, 4.4, 20.55], [-3.16, 3.57, 19.18], [-4.54, 1.79, 19.04], [-5.96, 0.74, 29.17], [-7.38, 4.45, 29.13], [-5.96, 3.5, 27.85], [-7.38, 1.76, 27.84], [-5.96, 0.88, 26.34], [-7.38, 4.35, 26.32], [-5.96, 3.48, 24.89], [-7.38, 1.77, 24.89], [-5.97, 0.89, 23.42], [-7.38, 4.36, 23.43], [-5.97, 3.48, 21.98], [-7.38, 1.74, 21.95], [-5.96, 0.86, 20.48], [-7.37, 4.35, 20.5], [-5.96, 3.39, 19.06], [-7.32, 1.72, 19.08], [-8.79, 0.74, 29.17], [-10.21, 4.45, 29.13], [-8.79, 3.5, 27.85], [-10.21, 1.76, 27.84], [-8.8, 0.88, 26.34], [-10.21, 4.35, 26.32], [-8.8, 3.48, 24.89], [-10.22, 1.77, 24.89], [-8.8, 0.88, 23.42], [-10.21, 4.36, 23.44], [-8.79, 3.48, 21.97], [-10.21, 1.74, 21.97], [-8.8, 0.89, 20.45], [-10.2, 4.36, 20.59], [-8.78, 3.53, 19.04], [-10.2, 1.8, 19.19], [-11.63, 0.74, 29.17], [-13.04, 4.45, 29.13], [-11.63, 3.5, 27.85], [-13.05, 1.76, 27.84], [-11.63, 0.88, 26.34], [-13.05, 4.35, 26.32], [-11.63, 3.48, 24.89], [-13.05, 1.77, 24.89], [-11.63, 0.89, 23.42], [-13.05, 4.37, 23.43], [-11.63, 3.48, 22.0], [-13.05, 1.74, 21.95], [-11.62, 0.88, 20.47], [-13.06, 4.34, 20.44], [-11.55, 3.41, 19.16], [-13.02, 1.87, 19.16]], "largest_force_eV_per_A": 0.056}, "run_times": ["structure search with the learned potential PET-MAD and D3 (152 atoms): 234 s on 16 vCPUs (AMD EPYC).", "r²SCAN+rVV10 relaxation of a slab in our DFT code, 5 runs (72 to 152 atoms): 107 to 1,701 s each on 16 vCPUs (Intel Xeon).", "r²SCAN+rVV10 single point of a slab in our DFT code, 5 runs (72 to 152 atoms): 37 to 319 s each on 16 vCPUs (Intel Xeon)."]}